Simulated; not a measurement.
{"formula": "Hf2Ni2SnGe", "space_group": "Pm", "property": "relaxed structure and formation energy", "method": {"name": "r²SCAN", "program": "dft", "known_error": "On alloys and other crystals with few anions or none in our tests, it missed measured formation enthalpies by 0.05 eV per atom and volumes by 1.5% on average. Its competing phases and elements may have used any of our builds. Put on one zero, their energies agreed within 0.13 meV per atom in nine of ten, but about one magnetic run in fifty ended in another state."}, "notes": ["A learned potential took the relaxation's first steps, and DFT finished it. No distortion of lower symmetry was looked for, except any that an order of spins or orbitals brings, so the crystal may be unstable against one.", "The values with spin–orbit coupling rest on a further run, with no atom moved. All the others leave it out.", "The hull is built from a list of measured and predicted phases of these elements, in the same method. Most of those were relaxed by a learned potential and then loosely by DFT, which in a few left the potential's cell as it was.", "In our tests the cohesive energies of 22 transition metals missed by 0.4 eV per atom on average, and a compound carries its elements' errors in proportion.", "A label such as Hf1 counts that element's sites, in the structure's order.", "Our list of phases has no other structure of this formula, so none was compared.", "In an intermetallic compound, boride, carbide or silicide of a transition metal, the gap in r²SCAN can be too wide as well as too narrow."], "caution": "Some of these results are doubtful; see the notes after them.", "structure": {"cell": {"a": 10.309, "b": 4.207, "c": 10.317, "beta": 109.49}, "sites": [["Hf", "1a", 0, 0, 0], ["Hf", "1a", 0.2421, 0, 0.7527], ["Hf", "1a", 0.494, 0, 0.4863], ["Hf", "1a", 0.7485, 0, 0.2466], ["Hf", "1b", 0.1211, 0.5, 0.3629], ["Hf", "1b", 0.3672, 0.5, 0.1234], ["Hf", "1b", 0.6274, 0.5, 0.8778], ["Hf", "1b", 0.8692, 0.5, 0.6207], ["Ni", "1a", 0.2424, 0, 0.9993], ["Ni", "1a", 0.4966, 0, 0.747], ["Ni", "1a", 0.7408, 0, 0.4903], ["Ni", "1a", 0.9975, 0, 0.2419], ["Ni", "1b", 0.1199, 0.5, 0.6268], ["Ni", "1b", 0.3695, 0.5, 0.3649], ["Ni", "1b", 0.6267, 0.5, 0.1282], ["Ni", "1b", 0.878, 0.5, 0.8774], ["Sn", "1a", 0.4964, 0, 0.9986], ["Sn", "1a", 0.746, 0, 0.7461], ["Sn", "1a", 0.9976, 0, 0.4959], ["Sn", "1b", 0.371, 0.5, 0.6218], ["Ge", "1a", 0.2453, 0, 0.2444], ["Ge", "1b", 0.1194, 0.5, 0.873], ["Ge", "1b", 0.6214, 0.5, 0.369], ["Ge", "1b", 0.8728, 0.5, 0.1216]], "relaxed_in": "r²SCAN", "before_relaxation": {"source": "a calculated one from the Open Quantum Materials Database", "space_group": "Pm", "cell": {"a": 10.372, "b": 4.232, "c": 10.38, "beta": 109.5}, "sites": [["Hf", "1a", 0, 0, 0], ["Hf", "1a", 0.242, 0, 0.7523], ["Hf", "1a", 0.4941, 0, 0.4864], ["Hf", "1a", 0.7481, 0, 0.2464], ["Hf", "1b", 0.1208, 0.5, 0.3625], ["Hf", "1b", 0.3671, 0.5, 0.1232], ["Hf", "1b", 0.6273, 0.5, 0.8777], ["Hf", "1b", 0.8694, 0.5, 0.6208], ["Ni", "1a", 0.2422, 0, 0.9991], ["Ni", "1a", 0.4965, 0, 0.7468], ["Ni", "1a", 0.7409, 0, 0.4903], ["Ni", "1a", 0.997, 0, 0.2416], ["Ni", "1b", 0.1199, 0.5, 0.6265], ["Ni", "1b", 0.3695, 0.5, 0.3648], ["Ni", "1b", 0.6263, 0.5, 0.1281], ["Ni", "1b", 0.8782, 0.5, 0.8776], ["Sn", "1a", 0.496, 0, 0.9983], ["Sn", "1a", 0.7462, 0, 0.7462], ["Sn", "1a", 0.9974, 0, 0.4955], ["Sn", "1b", 0.3709, 0.5, 0.6213], ["Ge", "1a", 0.2453, 0, 0.2446], ["Ge", "1b", 0.1197, 0.5, 0.8729], ["Ge", "1b", 0.6213, 0.5, 0.3692], ["Ge", "1b", 0.8724, 0.5, 0.1215]]}}, "values": {"formation_energy_eV_per_atom": -0.721, "energy_above_hull_meV_per_atom": 20, "cohesive_energy_eV_per_atom": 5.58, "band_gap_eV": 0.57, "gap_is_direct": true, "least_direct_gap_eV": 0.57, "density_g_per_cm3": 10.48, "volume_Å3_per_atom": 17.57, "magnetic_order": "none", "formation_energy_with_spin_orbit_eV_per_atom": -0.721, "band_gap_with_spin_orbit_eV": 0.51, "least_direct_gap_with_spin_orbit_eV": 0.51, "dimensions_of_bonding": 3, "is_polar": true, "nearest_neighbours_Å": {"Hf–Ni": 2.48, "Ni–Ge": 2.5, "Ni–Sn": 2.57}, "neighbours": {"Hf1": "4 Ni (2 at 2.50 and 2 at 2.56 Å), 5 Ge (1 at 2.92, 2 at 2.96 and 2 at 2.97 Å) and 1 Sn at 3.02 Å", "Hf2 and Hf8": "4 Ni at 2.54 to 2.64 Å, 2 Ge at 2.94 to 2.99 Å and 4 Sn at 2.97 to 3.03 Å", "Hf3 and Hf5": "4 Ni at 2.53 to 2.73 Å, 3 Ge at 2.91 to 2.95 Å and 3 Sn at 3.02 to 3.05 Å", "Hf4 and Hf6": "4 Ni at 2.48 to 2.66 Å, 2 Sn at 2.97 to 3.00 Å and 4 Ge at 2.93 to 2.98 Å", "Hf7": "4 Ni (2 at 2.59 and 2 at 2.62 Å), 1 Ge at 2.91 Å and 5 Sn (2 at 2.98, 2 at 2.99 and 1 at 3.05 Å)", "Ni1, Ni4 and Ni6": "4 Hf at 2.48 to 2.58 Å, 3 Ge at 2.52 to 2.58 Å and 1 Sn at 2.62 to 2.65 Å", "Ni2": "4 Sn (1 at 2.57, 2 at 2.58 and 1 at 2.60 Å) and 4 Hf (2 at 2.62, 1 at 2.64 and 1 at 2.68 Å)", "Ni3, Ni7 and Ni8": "4 Hf at 2.53 to 2.66 Å, 2 Ge at 2.50 to 2.56 Å and 2 Sn at 2.61 to 2.63 Å", "Ni5": "1 Ge at 2.54 Å, 4 Hf (1 at 2.56, 2 at 2.57 and 1 at 2.73 Å) and 3 Sn (2 at 2.59 and 1 at 2.61 Å)", "Sn1, Sn2, Sn3 and Sn4": "4 Ni at 2.57 to 2.65 Å and 6 Hf at 2.97 to 3.05 Å", "Ge1, Ge2, Ge3 and Ge4": "4 Ni at 2.50 to 2.58 Å and 6 Hf at 2.91 to 2.99 Å"}, "lowest_mixture_of_other_formulas": [{"formula": "HfNiGe", "space_group": "F-43m", "share_of_atoms": 0.5, "formation_energy_eV_per_atom": -0.802, "structure_is_by_analogy": true}, {"formula": "HfNiSn", "space_group": "F-43m", "share_of_atoms": 0.5, "formation_energy_eV_per_atom": -0.681, "structure_is_from": "the Materials Project"}], "energy_above_that_mixture_meV_per_atom": 20}, "notes_on_the_results": {"notes": ["With a gap as narrow as this crystal's, r²SCAN can put the wrong valley lowest, as it does in Ge.", "The formation energy is relative to hcp Hf, ferromagnetic fcc Ni, grey Sn and diamond Ge.", "No moments survive from a start with parallel spins.", "The band gap is direct, at Γ."]}, "run_times": {"relaxation_and_ground_state": ["The learned potential PET-OMat, first guess at the structure, which DFT may not use (24 atoms): 10 s on 4 vCPUs (AMD EPYC).", "r²SCAN single point, 2 runs (24 atoms): 24 s (36 k-points) and 49 s (24 k-points, spin-polarised) on 4 vCPUs (AMD EPYC).", "r²SCAN single point, 2 runs (24 atoms): 26 s (100 k-points) and 67 s (128 k-points) on 16 vCPUs.", "r²SCAN relaxation (24 atoms, 48 k-points, 4 steps): 33 s on 16 vCPUs (Intel Xeon).", "r²SCAN single point with band energies, 4 runs (24 atoms, 60 k-points): from 33 s (bands at 10 k-points) to 1.7 min (bands at 124 k-points) on 16 vCPUs (Intel Xeon), summing to 3.8 min.", "r²SCAN+SOC single point with band energies (24 atoms, 36 k-points, bands at 13 k-points): 2.0 min on 16 vCPUs (Intel Xeon).", "Together these used 2.2 vCPU-hours."]}}